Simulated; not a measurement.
{"formula": "Rb2PtI4", "space_group": "I4/mmm", "property": "spin–orbit splittings at the band edges", "method": {"name": "r²SCAN with spin–orbit coupling", "program": "dft", "known_error": "In our tests on 11 semiconductors with no atom heavier than tellurium, r²SCAN's split-off energies were typically 5% under the measured ones (in Carrier and Wei, arXiv:cond-mat/0403409), while its gaps are usually too narrow, and its spin splittings have had only one test against measurement (Sakano et al., arXiv:1205.3005)."}, "notes": ["The bands, and so the gap, were made self-consistent with spin–orbit coupling, with no atom moved.", "The crystal has an inversion, which with time reversal keeps every level twofold, so no band's spins are split.", "Coordinates of k are in the reciprocal axes of the conventional cell.", "The remaining notes are on the crystal's structure and ground state.", "In our tests on compounds of Rh, Ir, Pd, Pt or Au with oxygen or a halogen, the gap in r²SCAN+rVV10 was typically 30 to 50% narrower than HSE06's, which may itself be too wide.", "With spin–orbit coupling a gap in r²SCAN+rVV10 is usually too narrow, so it needn't be nearer the real one than the gap without."], "structure": {"cell": {"a": 8.027, "c": 9.54}, "sites": [["Rb", "4d", 0, 0.5, 0.25], ["Pt", "2a", 0, 0, 0], ["I", "8h", 0.2316, 0.2316, 0]], "relaxed_in": "r²SCAN+rVV10", "starting_structure": "a calculated one from the Alexandria database"}, "values": {"r²SCAN_gap_without_the_coupling_eV": 1.64, "r²SCAN_gap_with_the_coupling_eV": 1.41, "valence_top_at": "zone-boundary point k = (0.5, 0.5, 0)", "conduction_bottom_at": "zone-boundary point k = (0.5, 0.5, 0.5)", "valence_spin_splitting_meV": 0, "valence_spin_splitting_coefficient_α_eV_Å": 0, "conduction_spin_splitting_meV": 0, "conduction_spin_splitting_coefficient_α_eV_Å": 0}, "ground_state": {"method": "r²SCAN+rVV10", "program": "dft", "energy_above_hull_meV_per_atom": 46, "magnetic_order": "none"}, "notes_on_the_results": {"notes": ["Without the coupling, the valence edge at the zone-boundary point k = (0.5, 0.5, 0) has three levels within 449 meV. With it, the second pair of levels there lies 377 meV lower than the first, and the third 844 meV lower. The closest fit to one threefold level has a split-off energy of 576 meV. That doesn't count as a value, since levels so far apart may be unrelated, and fit by chance.", "Without the coupling, the conduction edge isn't a threefold level that lies clear of the other bands, so it gets no split-off energy."]}, "run_times": {"this_property": ["r²SCAN single point, 2 runs (7 atoms): 3 s (3×3×3 k-mesh) and 6 s (5×5×5 k-mesh) on 4 vCPUs (AMD EPYC).", "r²SCAN single point with band energies, 2 runs (7 atoms, 3×3×3 k-mesh): 6 s (bands at 23 k-points) and 7 s (bands at 39 k-points) on 4 vCPUs (AMD EPYC).", "r²SCAN+SOC single point with band energies (7 atoms, 3×3×3 k-mesh, with a search for the band edges over many further k-points): 10 s on 16 vCPUs (Intel Xeon).", "Together these used 4.1 vCPU-minutes."]}}